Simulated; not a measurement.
{"formula": "Sc2V2O7", "space_group": "Fd-3m", "property": "surface energy and band edges", "of": {"face": "(3 3 1)", "terminations": ["2 O, with ScV (out of ScV3) at 0.53 Å and 2 O at 1.06 Å beneath it as cut", "O, with 2 V (out of ScV3) at 0.19 Å, O at 0.39 Å and O at 0.94 Å beneath it as cut"]}, "method": {"name": "r²SCAN+U (U = 1 eV on V) on a slab", "program": "dft"}, "notes": ["The cut isn't flat, but goes round some atoms.", "The cut breaks 11.7 Sc–O (2.10 to 2.33 Å) and 8.8 V–O (1.91 Å) bonds per nm², for the two new faces together.", "The slab's two sides differ, so its energy and stress are their means, and any pair of numbers is in the order of the terminations.", "With a U, the d or f electrons at a face may have several states, and no other was sought.", "The slab is bare and stoichiometric. A learned potential (PET-OMat) chose its cut.", "The remaining notes are on the crystal's structure and ground state.", "r²SCAN+U can choose the wrong magnetic order, or give one to a crystal that really has none.", "A U can give moments to a compound with one d electron that really has none, as it does the metal SrVO₃, and VO₂, whose ions really pair."], "caution": "Some of these results are doubtful; see the notes after them.", "values": {"mean_surface_energy_J_per_m2": null, "ionisation_energy_eV": null, "electron_affinity_eV": null}, "structure": {"origin_choice": 2, "cell": {"a": 9.694}, "sites": [["Sc", "16c", 0, 0, 0], ["V", "16d", 0.5, 0.5, 0.5], ["O", "8a", 0.125, 0.125, 0.125], ["O", "48f", 0.4128, 0.125, 0.125]], "relaxed_in": "r²SCAN+U (U = 1 eV on V)", "starting_structure": "a calculated one from the Alexandria database", "slab": {"atoms": 176, "thickness_A": 17.8, "surface_cell": {"a": 6.85, "b": 15.33, "gamma": 77.1}}}, "ground_state": {"method": "r²SCAN+U", "program": "dft", "energy_above_hull_meV_per_atom": 56, "magnetic_order": "ferromagnetic"}, "notes_on_the_results": {"notes": ["Those differ slightly, which adds to the error of any difference between the runs, and can by itself fail a check.", "As cut, the slab has an electric field inside, from a polar cut or from charge that passes between its sides, and it wasn't relaxed. Another termination of this face needn't have one. Such a field tilts a slab's levels, and makes its energy depend on its thickness. So its figures are unreliable, and none is given as a value.", "The remaining notes are on the crystal's structure and ground state.", "Another structure of this formula, one from the Materials Project in space group C2/m, lies 38 meV per atom below the crystal.", "The gap depends on the magnetic order: on the k-points of the final runs in r²SCAN+U, an order with opposed spins at +5.1 meV per V has a gap about 0.4 eV wider than the given order's."], "on_the_method": {"known_error": "None applies, since it gives no value."}}, "run_times": {"this_property": ["The learned potential PET-OMat, first guess at the structure, which DFT may not use (22 atoms): 8 s on 4 vCPUs (Intel Xeon).", "The learned potential PET-OMat, screening and relaxations of candidate slabs, 6 runs: from 2.8 min (at most 96 atoms, 1 face) to 13 min (at most 200 atoms, 4 faces) on 16 vCPUs (AMD EPYC), summing to 42 min.", "r²SCAN+U single point, with its SCF unconverged (66 atoms, 25 k-points, spin-polarised, cell with vacuum): 29 min on 16 vCPUs (AMD EPYC).", "r²SCAN+U single point, with its SCF unconverged (66 atoms, 64 k-points, spin-polarised, cell with vacuum): 36 min on 32 vCPUs (AMD EPYC).", "r²SCAN+U single point, 5 runs (spin-polarised, cell with vacuum): from 20 min (66 atoms, 64 k-points) to 2.5 h (110 atoms, 48 k-points) on 32 vCPUs, summing to 5.3 h.", "r²SCAN+U single point, 4 runs (22 atoms, spin-polarised): from 44 s (150 k-points) to 86 s (180 k-points) on 4 vCPUs (AMD EPYC), summing to 3.8 min.", "r²SCAN+U single point, 16 runs (spin-polarised): from 48 s (22 atoms, 160 k-points) to 41 min (176 atoms, 10 k-points, cell with vacuum) on 16 vCPUs, summing to 2.5 h.", "r²SCAN+U single point, 7 runs (spin-polarised, cell with vacuum): from 9.4 min (132 atoms, 40 k-points) to 51 min (176 atoms, 32 k-points) on 32 vCPUs (AMD EPYC), summing to 3.4 h.", "r²SCAN+U single point, out of memory (66 atoms, 64 k-points, spin-polarised, cell with vacuum): 12 s on 16 vCPUs (AMD EPYC).", "r²SCAN+U relaxation in a fixed cell, 9 runs (spin-polarised): from 98 s (22 atoms, 175 k-points, 6 steps) to 29 min (132 atoms, 8 k-points, cell with vacuum, 29 steps) on 16 vCPUs (AMD EPYC), summing to 1.9 h.", "r²SCAN+U relaxation in a fixed cell (132 atoms, 24 k-points, spin-polarised, cell with vacuum, 6 steps): 12 min on 32 vCPUs (AMD EPYC).", "r²SCAN+U single point with band energies, 2 runs (22 atoms, bands at 1 k-point, spin-polarised): 10 s (3×3×3 k-mesh) and 14 s (5×5×5 k-mesh) on 4 vCPUs (AMD EPYC).", "HSE06 single point with band energies (22 atoms, 3×3×3 k-mesh, bands at 1 k-point, spin-polarised): 13 s on 16 vCPUs (AMD EPYC).", "Together these used 392 vCPU-hours.", "These runs were for 8 cuts of its faces together."]}}